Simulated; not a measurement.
{"material": "amorphous Y₀.₉Si₀.₁O₁.₅₅ on GaN", "family": "amorphous insulators on GaN and silicon carbide", "design": {"channel": "GaN", "host": "Y", "guest": "Si", "share": 0.1, "nitrogen": 0}, "what": "band alignment of amorphous Y₀.₉Si₀.₁O₁.₅₅ on GaN(0001)", "method": "The line-up is the mean of 10 stacks in r²SCAN, and the insulator's edges are the median of 6 vibrating cells in dielectric-dependent PBE0. All were quenched with the learned potential PET-MAD. The channel's edges are HSE06's, with spin–orbit coupling. The code is our DFT code, but for the channel's lattice and spin–orbit shift and the permittivity, which are VASP's. The interfaces are abrupt, with no interlayer. A stack has a gap if r²SCAN gives it over 0.3 eV at its one k-point. The others are averaged in, and the barriers are unsound if they are the majority. The optical permittivity is from r²SCAN in VASP.", "check_against_measurements": {"summary": "Barriers for holes were compared with 18 photoemission values from three groups, mostly of simple oxides on GaN. A change of insulator within one group's values was 0.63 eV off, against 1.03 eV for predicting no change, but among the metal oxides alone it was hardly better than predicting no change. Barriers for electrons failed the same check (1.6 eV off, no better than no change), and oxynitrides, the interface's own dipole and the other properties are unchecked.", "properties": {"barrier for holes": {"bar": "missed, with an error in a change of 0.63 eV, where 0.5 was allowed and predicting no change gives 1.03", "least_change_taken_as_resolved": "0.65 eV"}}, "failed": {"barrier for electrons": "an error in a change of 1.63 eV, against a bar of 0.50 and 1.60 for predicting no change"}}, "known_limit": "Against 12 measured cases on GaN and SiC, ten of this method's conduction edges were within about 0.8 eV, as often high as low. MgO's was about 3 eV too low, and that of an oxide of Al and Ti 1.5 eV too high. So a change in the barrier for electrons between insulators was no better than predicting none.", "caveats": ["By our own rule, a cell is partly crystallised if its cations' strongest Bragg peak is over half a perfect crystal's. Glassy ones have 0.15 to 0.4 of it, and some lie between.", "The hybrid's gaps of these glasses can miss those of real films by about 2 eV either way. Silica's is 9.9 eV against a measured 8.9 (Afanas'ev and Stesmans, 2000), and MgO's barriers on GaN are 2.3 eV for holes and 0.1 for electrons, against a measured 1.2 and 2.8 (Supardan and colleagues, 2019)."], "percent_of_stacks_with_a_gap": 100.0, "channel_gap_ev": 3.154, "values": {"electron_barrier_ev": 1.593, "hole_barrier_ev": 1.277, "insulator_gap_ev": 6.024, "density_g_cm3": 4.807, "optical_permittivity": 3.648}, "standard_errors_of_sampling": {"electron_barrier_ev": 0.152, "hole_barrier_ev": 0.127, "insulator_gap_ev": 0.098, "density_g_cm3": 0.027, "optical_permittivity": 0.018}, "partly_crystallised_but_counted_with_the_rest": {"stacks": "1 of 10", "cells_of_the_glass": "0 of 6"}, "definitions": "The barrier for holes is the channel's valence edge less the insulator's, and that for electrons is the insulator's conduction edge less the channel's. By our own rule, the glass's valence edge passes over one filled level for every 20 anions, which in oxides usually puts it 0.2 to 0.7 eV under the highest, and with nitrogen can put it further. Its conduction edge passes over up to as many empty levels that are spread over fewer than ten atoms.", "run_times": ["r²SCAN and HSE06 on the channel's crystal in our DFT code (4 atoms): 11 s on 16 vCPUs (Intel Xeon).", "melt, quench and vibrations of the glass with PET-MAD, 6 runs (102 atoms): 940 to 2,115 s each on 4 vCPUs (AMD EPYC, Intel Xeon).", "r²SCAN relaxation of the glass in our DFT code, 6 runs (102 atoms): 167 to 469 s each on 16 vCPUs (AMD EPYC, Intel Xeon).", "levels of the glass in our DFT code, once with HSE06 and twice with dielectric-dependent PBE0, 6 runs (102 atoms): 212 to 444 s each on 16 vCPUs (AMD EPYC, Intel Xeon).", "melt and quench of the insulator on the channel with PET-MAD, 10 runs (279 atoms): 1,203 to 3,308 s each on 16 vCPUs (AMD EPYC).", "r²SCAN relaxation of the stack in our DFT code, 10 runs (369 atoms): 279 to 573 s each on 16 vCPUs (AMD EPYC, Intel Xeon)."]}